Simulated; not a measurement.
{"formula": "Pd6CuBi", "space_group": "P4/mmm", "property": "plasma frequency and Fermi velocity", "method": {"name": "r²SCAN", "program": "The DFT code and BoltzTraP2 26.3.1", "known_error": "In our tests on 28 metals, its plasma frequencies missed the measured ones by 13% in the median and were mostly too high, most of all in the magnets Fe and FeSn, at 1.7 and 2.6 times the measured."}, "notes": ["BoltzTraP2 interpolated the bands from 999 irreducible k-points. The sums over the Fermi surface are at 300 K, without spin–orbit coupling. The plasma frequency is Drude's, unscreened. All electrons are taken to have one mean free path λ, which isn't calculated. Correlations that make electrons heavier are left out."], "structure": {"cell": {"a": 4.036, "c": 7.707}, "sites": [["Pd", "1a", 0, 0, 0], ["Pd", "1b", 0, 0, 0.5], ["Pd", "4i", 0, 0.5, 0.2332], ["Cu", "1c", 0.5, 0.5, 0], ["Bi", "1d", 0.5, 0.5, 0.5]], "relaxed_in": "r²SCAN", "starting_structure": "a calculated one from the Alexandria database"}, "values": {"plasma_frequency_eV": 3.38, "rms_fermi_velocity_1e5_m_per_s": 3.06, "resistivity_times_mean_free_path_1e-16_ohm_m2": 15.9, "lowest_plasma_frequency_eV": 3.04, "highest_plasma_frequency_eV": 3.98, "resistivity_times_mean_free_path_along_best_axis_1e-16_ohm_m2": 10.8, "resistivity_times_mean_free_path_along_worst_axis_1e-16_ohm_m2": 20.7}, "ground_state": {"method": "r²SCAN", "program": "dft", "energy_above_hull_meV_per_atom": 39, "magnetic_order": "none"}, "notes_on_the_results": {"notes": ["The plasma frequency is 3.04 eV in the ab plane and 3.98 along c, with a root mean square of 3.38. On their own k-mesh, these sums have 0.73 states per eV and atom at the Fermi level.", "The resistivity times λ is 20.7 × 10⁻¹⁶ Ω m² in the ab plane and 10.8 along c, with a harmonic mean of 15.9."]}, "run_times": {"this_property": ["r²SCAN single point with band energies, 2 runs (8 atoms, 384 k-points): 19 s (bands at 72 k-points) and 27 s (bands at 160 k-points) on 4 vCPUs (AMD EPYC).", "r²SCAN single point with band energies, 5 runs (8 atoms, 384 k-points): from 10 s (bands at 400 k-points) to 20 s (bands at 999 k-points) on 16 vCPUs (AMD EPYC), summing to 72 s.", "BoltzTraP2, band interpolation and Boltzmann transport, 4 runs (8 atoms, 7 bands): from 6 s (72 irreducible k-points) to 15 s (999 irreducible k-points) on 4 vCPUs (AMD EPYC), summing to 37 s.", "Together these used 25 vCPU-minutes."]}}